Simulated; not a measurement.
{"formula": "SrSnBi", "space_group": "Cm", "property": "optical response and colour of a metal", "method": {"name": "r²SCAN+rVV10", "program": "dft", "known_error": "In our tests on 21 metals, its reflectance near 633 nm missed the measured one by 4 percentage points in the median, but by 19 to 28 in copper, TiN and AuAl₂, and in an earlier test by 38 in VN."}, "notes": ["The spectrum is that of independent particles, without local fields or spin–orbit coupling. The free electrons' damping isn't calculated, but taken as 0.1 eV. The transitions between bands are smeared by 0.1 eV, and their lifetimes, which would smooth peaks and dips, are left out.", "A reflectance is a flat surface's at normal incidence, and the colour is that of its mirror reflection in daylight. They and ε are means over polarisations. The film is free-standing and has that mean ε, and the sunlight is AM1.5G. The sphere is far smaller than the wavelength, and a value for a range is a mean over photon energy.", "The lowest plasmon is taken as the first energy at which ε₁ rises through zero with an ε₂ under 2, or under 5 if that zero is sharp. The strongest peak of energy loss can lie far higher. Over 8 eV ε₁ often grazes zero, so the plasmon can be many eV wide, and another zero could have counted. Its energy hasn't been tested against measurement."], "values": {"unscreened_plasma_energy_of_free_electrons_eV": 2.31, "least_unscreened_plasma_energy_over_polarisations_eV": 1.21, "polarisation_of_plasmon_and_onset": "in the direction in which the crystal conducts best", "lowest_plasmon_eV": 11.59, "interband_onset_eV": null, "reflectance_percent": {"450 nm": 54, "550 nm": 54, "633 nm": 54, "650 nm": 55}, "permittivity_at_633_nm": {"ε1": -1.3, "ε2": 19}, "interband_ε2": {"0.5 eV": 64, "0.75 eV": 57, "1 eV": 32, "1.25 eV": 21, "1.5 eV": 20, "2 eV": 18, "3 eV": 13, "5 eV": 5.8}, "plasmonic_quality_−ε1/ε2_at_633_nm": 0.07, "colour_CIELAB": {"L*": 79, "a*": -1, "b*": 0, "C*": 1}, "sunlight_absorbed_by_an_opaque_piece_percent": 45, "daylight_through_a_10_nm_film_percent": 27, "width_of_hyperbolic_range_eV": 0.0, "absorption_of_a_small_sphere_in_water_um2_per_um3": {"400 to 700 nm": 12, "700 to 1350 nm": 3.8}, "mean_interband_ε2_from_800_to_2500_nm": 39}, "structure": {"cell": {"a": 12.117, "b": 4.622, "c": 7.397, "beta": 104.38}, "sites": [["Sr", "2a", 0, 0, 0], ["Sr", "2a", 0.2713, 0, 0.5319], ["Sn", "2a", 0.2994, 0, 0.0104], ["Sn", "2a", 0.7222, 0, 0.1853], ["Bi", "2a", 0.6147, 0, 0.7339], ["Bi", "2a", 0.9739, 0, 0.47]], "relaxed_in": "r²SCAN+rVV10", "starting_structure": "a calculated one from the Alexandria database"}, "ground_state": {"method": "r²SCAN+rVV10", "program": "dft", "energy_above_hull_meV_per_atom": 65, "magnetic_order": "none"}, "notes_on_the_results": {"notes": ["The free electrons' plasma energy is 2.31 eV (3.2 at 51° from a, 2.0 along b and 1.2 at 36° from c). The plasmon is given for light polarised in the direction in which the crystal conducts best. That polarisation's ε₁ first rises through zero at 0.27 eV, but with an ε₂ of 81 that is too damped to count as a plasmon. The lowest zero that is sharp, or has little loss, is the plasmon at 11.59 eV.", "Up to 8 eV, the mean ε₂ of the transitions between bands has a local peak of 75 at 0.6 eV. For light polarised in the direction in which the crystal conducts best, the ε₂ of the transitions between bands is already over 1 at 0.3 eV, the lowest energy that is looked at, so no onset is given. A clear window, in which it stays under 1 just above the plasmon, is looked for only where the plasmon lies under 5 eV.", "At 633 nm, by axis, ε is −15 + 27i at 43° from c, −2.1 + 22i along b and 13 + 7.5i at 29° from a. Depending on the polarisation, the reflectance runs from 37 to 70%, a contrast of 34 points by the unrounded values.", "The absorption of a small sphere of it in water has no strong, clear peak between 0.5 and 5 eV, but rises to 106 μm² per μm³ by 5 eV. The sphere's plasmon needs ε₁ near −3.5 and a small ε₂.", "From 0.64 eV to 4.16 eV, ε₁ is negative for one polarisation and positive for another. But to count as hyperbolic it has to be larger in size than ε₂ in both, and no such range is 0.05 eV wide. Within that stretch it comes nearest at 2.52 eV, where ε is −12 + 13i at 50° from c and 12 + 12i at 35° from a.", "The remaining notes are on the crystal's structure and ground state.", "The crystal's relaxation began in space group P1 with 6 atoms in the primitive cell, and ended within 0.03 Å of the higher symmetry of space group Cm."]}, "run_times": {"this_property": ["r²SCAN+rVV10 single point with independent-particle optics (6 atoms, 336 k-points, 168-point k-mesh for the optics, 104 bands, k·p interpolation between the k-points): 64 s on 16 vCPUs (AMD EPYC)."]}}